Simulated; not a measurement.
{"formula": "La2Mn2O3Se2", "space_group": "I4/mmm", "property": "refractive index and optical absorption", "method": {"name": "r²SCAN by independent particles, moved to HSE06's gap, without excitons, local fields, phonons or spin–orbit coupling", "program": "dft", "known_error": "We have no test on magnets, and in our tests on 54 other crystals with direct gaps over 1.2 eV, it missed the refractive index measured below the gap by 3% on average."}, "notes": ["In a magnet one shift for all transitions is crude, and those within an ion's own shell, which colour many such crystals, are missing. r²SCAN misplaces the f levels of La, so the transitions from or to them are unreliable.", "The onsets share the error of HSE06's gap. In our tests on 44 magnetic insulators of 3d metals, HSE06 missed the measured gap, mostly an edge of absorption, by 0.7 eV on average, and was usually too wide.", "The remaining notes are on the crystal's structure and ground state.", "r²SCAN can choose the wrong magnetic order, or give one to a crystal that really has none."], "caution": "Some of these results are doubtful; see the notes after them.", "values": {"refractive_index_at_long_wavelengths": 2.36, "electronic_permittivity": 5.58, "refractive_index_at_589_nm": 2.47, "refractive_index_at_589_nm_by_polarisation": {"across c": 2.51, "along c": 2.4}, "birefringence_at_long_wavelengths": 0.079, "birefringence_at_589_nm": 0.108, "abbe_number": null, "onset_of_direct_absorption_at_1_per_μm_eV": 3.12, "onset_above_band_gap_eV": 0.58, "onset_of_direct_absorption_at_10_per_μm_eV": 3.53, "direct_absorption_at_589_nm_per_μm": 0, "efficiency_of_an_ideal_solar_cell_0.5_μm_thick_by_direct_absorption_percent": 2.6}, "structure": {"cell": {"a": 4.11, "c": 19.157}, "sites": [["La", "4e", 0, 0, 0.1867], ["Mn", "4c", 0, 0.5, 0], ["O", "2a", 0, 0, 0], ["O", "4d", 0, 0.5, 0.25], ["Se", "4e", 0, 0, 0.4011]], "relaxed_in": "r²SCAN", "starting_structure": "a calculated one from the Materials Project"}, "ground_state": {"method": "r²SCAN", "program": "dft", "energy_above_hull_meV_per_atom": 0, "magnetic_order": "antiferromagnetic"}, "notes_on_the_results": {"notes": ["Every transition is moved up by 1.43 eV, which makes the least direct gap 3.01 eV, as in HSE06. The band gap in HSE06 is 2.54 eV, and without phonons nothing is absorbed between the two.", "The transition across r²SCAN's least direct gap is forbidden or nearly so: its Kane energy 2|p|²/m is under 0.01 eV. The first transition at that point whose mean Kane energy is 1 eV or more lies 1.70 eV higher.", "Some polarisation reaches 1 per μm at 3.12 eV, and at 3.87 eV all of them do, a spread of 0.75 eV. By axis, it is first reached at 3.12 eV across c and 3.87 eV along c.", "Up to 10 eV, the mean ε₂, smoothed, has 5 peaks, of which the lowest in energy and the most prominent are 1.4 at 3.6 eV, 7.2 at 6.3 eV, 7.4 at 6.9 eV and 6.8 at 7.7 eV.", "The mean index rises by 0.0979 from 656 to 486 nm, for an Abbe number of 15.0, which doesn't count, since the crystal absorbs at or near those wavelengths.", "Sunlight (AM1.5G) offers 5.7 mA/cm² above the band gap of 2.54 eV, of which a film 500 nm thick on a mirror, with no reflection at its front, absorbs 1.3. With only the radiative loss of a perfect absorber with that gap, a film's efficiency would be 2.6%. That counts only direct absorption. With so indirect a gap a real film also absorbs with a phonon's help, as silicon does, and could be far more efficient.", "The remaining notes are on the crystal's structure and ground state.", "Without a U, the gap in r²SCAN of a compound with moments on an open d shell can be several times too narrow."]}, "run_times": {"this_property": ["HSE06 single point with band energies (18 atoms, 36 k-points, bands at 2 k-points, spin-polarised): 9.1 min on 16 vCPUs (Intel Xeon).", "r²SCAN single point with independent-particle optics, 2 runs (18 atoms, 128 k-points, spin-polarised): 14 s (1 k-point for the optics, 96 empty bands) and 6.4 min (133 empty bands) on 16 vCPUs (AMD EPYC).", "Together these used 4.2 vCPU-hours."]}}